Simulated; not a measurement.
{"material": "monolayer SnSe₂ on TiTe₂", "family": "contacts to monolayer semiconductors", "design": {"channel": "SnSe2", "contact": "TiTe2", "face": null}, "system": "monolayer SnSe₂ on TiTe₂", "channel": "SnSe₂", "contact": "TiTe₂", "contact_structure": "1T", "contact_face": "(0001)", "method": "One unstrained sheet on a slab of the contact, relaxed in r²SCAN+rVV10 by our DFT code, with 0.1 eV of Gaussian smearing, from a structure that the learned potential PET-MAD had chosen and relaxed. The free sheet's HSE06 band edges, with spin–orbit shifts from r²SCAN in VASP, are placed by the electrostatic potential at the sheet's innermost atoms. The values are the cells' weighted mean.", "check_against_measurements": {"summary": "Against published spectra of 18 monolayers on clean conductors (such as those of Bruix et al.), hole barriers were 0.20 eV off (root mean square, and 0.64 at worst), and the change from one channel to another 0.13 eV off, while three monolayer transistors' electron barriers (Xing et al. and Liu et al.) were 0.16 to 0.63 eV under the calculated ones. The change from one contact to another is much less sure: in those spectra it was 0.23 eV off, no better than predicting no change (0.20), and in devices, mostly of thicker flakes that were calculated as one sheet, it was 0.34 eV off against 0.42, a gain that rests on one laboratory's series, with only 5 of 14 large calculated changes measured at half their size or more. One more measured contact gave no result, as its relaxation didn't settle. A later comparison, with one spectrum each of MoSSe, WSSe, PtTe₂, phosphorene, arsenene and PbI₂ (such as that of Sakano et al.), was worse: their hole barriers were 0.38 eV off (0.73 for phosphorene), and a change of channel 0.41 eV, against 0.73 for predicting none. Beyond those, only the dichalcogenides of Mo and W, PtSe₂, InSe and GaSe were compared. The other properties, the metallic compounds and most of the other contacts weren't.", "properties": {"electron barrier": {"bar": "missed, with an error of 0.23 eV in a change of contact in spectra, against 0.20 for predicting no change, though it met the bar in devices and, over all the spectra, for a change of channel", "least_change_taken_as_resolved": "0.45 eV"}, "hole barrier": {"bar": "missed, with an error of 0.23 eV in a change of contact in spectra, against 0.20 for predicting no change, though it met the bar in devices and, over all the spectra, for a change of channel", "least_change_taken_as_resolved": "0.45 eV"}}, "failed": {"a barrier's change between two contacts, against spectra": "an error in a change of 0.23 eV, against a bar of 0.40 and 0.20 for predicting no change, though it beat that against devices"}}, "limits": "This is an ideal, clean and static contact to an undoped sheet, unlike a metal that is evaporated straight onto one. The free sheet's edges are moved rigidly, which leaves out the contact's screening of the gap and the mixing of their states. Barriers read from transistors can be far lower. Only pure Fe, Co and Ni have spin, and no charge density wave is looked for, though a contact's free top layer can relax into one. The sheet can shift one thin slab's work function by up to about 0.3 eV.", "definitions": "The electron barrier is the sheet's conduction edge less the Fermi level, and the hole barrier the Fermi level less its valence edge. The spacing is between the two facing planes of atoms. The work of separation parts the two without letting either relax.", "free_sheet": {"structure": "1T", "lattice_A": [3.816, 3.816], "ionisation_energy_eV": 6.482, "electron_affinity_eV": 5.047}, "values": {"electron_barrier_eV": 0.241, "hole_barrier_eV": 1.194, "work_function_of_slab_underside_eV": 5.032, "vacuum_level_change_on_adding_sheet_eV": 0.261, "rigid_work_of_separation_J_per_m2": 0.301, "spacing_between_outer_planes_A": 3.264}, "cells": [{"contact_thickness": "2 layers", "contact_strains": [0.0085, 0.0085], "area_A2": 12.61, "weight": 0.785, "values": {"electron_barrier_eV": 0.252, "hole_barrier_eV": 1.183, "work_function_of_slab_underside_eV": 5.068, "vacuum_level_change_on_adding_sheet_eV": 0.235, "rigid_work_of_separation_J_per_m2": 0.314, "spacing_between_outer_planes_A": 3.174}, "largest_force_eV_per_A": 0.028, "structure_from_learned_potential": {"cell_A": [[3.816, 0.0, 0.0], [-1.908, 3.305, 0.0], [0.0, 0.0, 30.402]], "symbols": ["Sn", "Se", "Se", "Te", "Ti", "Te", "Te", "Ti", "Te"], "positions_A": [[1.949, 1.129, 21.831], [1.946, 3.332, 23.402], [3.857, 2.233, 20.248], [0.027, 0.03, 17.077], [1.936, 1.117, 15.386], [0.027, 2.23, 13.684], [0.0, 0.0, 10.401], [1.908, 1.102, 8.703], [0.0, 2.203, 7.0]]}, "structure_after_dft": {"cell_A": [[3.816, 0.0, 0.0], [-1.908, 3.305, 0.0], [0.0, 0.0, 30.402]], "symbols": ["Sn", "Se", "Se", "Te", "Ti", "Te", "Te", "Ti", "Te"], "positions_A": [[1.945, 1.13, 21.81], [1.946, 3.334, 23.387], [3.852, 2.231, 20.225], [0.019, 0.018, 17.051], [1.927, 1.113, 15.368], [0.018, 2.221, 13.684], [0.0, 0.0, 10.421], [1.908, 1.102, 8.748], [0.0, 2.203, 7.052]]}}, {"contact_thickness": "2 layers", "contact_strains": [-0.0311, -0.0311], "area_A2": 151.35, "weight": 0.215, "values": {"electron_barrier_eV": 0.204, "hole_barrier_eV": 1.231, "work_function_of_slab_underside_eV": 4.898, "vacuum_level_change_on_adding_sheet_eV": 0.357, "rigid_work_of_separation_J_per_m2": 0.251, "spacing_between_outer_planes_A": 3.593}, "largest_force_eV_per_A": 0.037, "structure_from_learned_potential": {"cell_A": [[0.0, 13.22, 0.0], [-11.449, -6.61, 0.0], [0.0, 0.0, 31.244]], "symbols": ["Sn", "Se", "Se", "Sn", "Se", "Se", "Sn", "Se", "Se", "Sn", "Se", "Se", "Sn", "Se", "Se", "Sn", "Se", "Se", "Sn", "Se", "Se", "Sn", "Se", "Se", "Sn", "Se", "Se", "Sn", "Se", "Se", "Sn", "Se", "Se", "Sn", "Se", "Se", "Te", "Te", "Te", "Te", "Te", "Te", "Te", "Te", "Te", "Te", "Te", "Te", "Te", "Ti", "Ti", "Ti", "Ti", "Ti", "Ti", "Ti", "Ti", "Ti", "Ti", "Ti", "Ti", "Ti", "Te", "Te", "Te", "Te", "Te", "Te", "Te", "Te", "Te", "Te", "Te", "Te", "Te", "Te", "Te", "Te", "Te", "Te", "Te", "Te", "Te", "Te", "Te", "Te", "Te", "Te", "Ti", "Ti", "Ti", "Ti", "Ti", "Ti", "Ti", "Ti", "Ti", "Ti", "Ti", "Ti", "Ti", "Te", "Te", "Te", "Te", "Te", "Te", "Te", "Te", "Te", "Te", "Te", "Te", "Te"], "positions_A": [[-20.237, -2.301, 22.615], [-20.249, -0.115, 24.22], [-18.315, -1.177, 21.055], [-16.417, -2.298, 22.607], [-16.406, -0.108, 24.212], [-14.513, -1.182, 21.025], [-18.327, 1.006, 22.687], [-18.329, 3.217, 24.244], [-16.431, 2.129, 21.082], [-20.241, 4.313, 22.672], [-20.248, 6.536, 24.197], [-18.349, 5.402, 21.069], [-14.508, 1.009, 22.628], [-14.495, 3.211, 24.202], [-12.614, 2.12, 21.018], [-16.42, 4.316, 22.662], [-16.422, 6.532, 24.195], [-14.528, 5.421, 21.034], [-18.332, 7.621, 22.61], [-18.332, 9.818, 24.181], [-16.426, 8.722, 21.017], [-10.699, 1.008, 22.599], [-10.701, 3.205, 24.176], [-8.792, 2.103, 21.015], [-12.604, 4.312, 22.605], [-12.615, 6.506, 24.188], [-10.681, 5.416, 21.032], [-14.515, 7.617, 22.601], [-14.515, 9.819, 24.175], [-12.596, 8.706, 21.032], [-10.698, 7.611, 22.646], [-10.717, 9.822, 24.212], [-8.777, 8.71, 21.094], [-12.606, 10.92, 22.606], [-12.599, 13.127, 24.181], [-10.701, 12.004, 21.039], [-0.0, 0.021, 17.512], [-0.872, 3.576, 17.516], [-3.512, 1.009, 17.523], [-6.143, -1.546, 17.476], [-8.798, -4.052, 17.461], [-1.768, 7.108, 17.529], [-4.421, 4.57, 17.518], [-7.034, 2.024, 17.524], [-9.66, -0.506, 17.51], [-2.642, 10.659, 17.517], [-5.301, 8.12, 17.472], [-7.945, 5.604, 17.497], [-10.568, 3.054, 17.545], [-1.467, 1.53, 15.75], [-2.358, 5.075, 15.756], [-4.984, 2.523, 15.755], [-7.615, -0.01, 15.738], [-10.278, -2.532, 15.73], [-3.224, 8.622, 15.744], [-5.882, 6.074, 15.729], [-8.515, 3.54, 15.765], [-11.153, 1.011, 15.773], [-4.085, -1.031, 15.739], [-6.744, -3.571, 15.699], [-9.403, 7.114, 15.724], [-0.581, 11.177, 15.768], [-2.037, -0.513, 13.985], [-2.936, 3.05, 13.984], [-5.564, 0.504, 13.977], [-8.219, -2.025, 13.958], [-10.869, -4.57, 13.969], [-3.813, 6.598, 13.976], [-6.465, 4.046, 13.982], [-9.103, 1.524, 13.992], [-0.3, 5.606, 13.986], [-4.674, 10.162, 13.963], [-7.342, 7.611, 13.954], [-9.985, 5.068, 13.986], [-1.162, 9.147, 13.994], [0.0, 0.0, 10.532], [-0.881, 3.559, 10.532], [-3.523, 1.017, 10.532], [-6.165, -1.525, 10.532], [-8.807, -4.068, 10.532], [-1.761, 7.118, 10.532], [-4.403, 4.576, 10.532], [-7.045, 2.034, 10.532], [-9.687, -0.508, 10.532], [-2.642, 10.677, 10.532], [-5.284, 8.135, 10.532], [-7.926, 5.593, 10.532], [-10.568, 3.051, 10.532], [-1.468, 1.525, 8.768], [-2.348, 5.084, 8.768], [-4.99, 2.542, 8.768], [-7.632, 0.0, 8.768], [-10.274, -2.542, 8.768], [-3.229, 8.644, 8.768], [-5.871, 6.101, 8.768], [-8.513, 3.559, 8.768], [-11.155, 1.017, 8.768], [-4.11, -1.017, 8.768], [-6.752, -3.559, 8.768], [-9.394, 7.118, 8.768], [-0.587, 11.186, 8.768], [-2.055, -0.508, 7.0], [-2.936, 3.051, 7.0], [-5.578, 0.508, 7.0], [-8.22, -2.034, 7.0], [-10.862, -4.576, 7.0], [-3.816, 6.61, 7.0], [-6.458, 4.068, 7.0], [-9.1, 1.525, 7.0], [-0.294, 5.593, 7.0], [-4.697, 10.169, 7.0], [-7.339, 7.627, 7.0], [-9.981, 5.084, 7.0], [-1.174, 9.152, 7.0]]}, "structure_after_dft": {"cell_A": [[0.0, 13.22, 0.0], [-11.449, -6.61, 0.0], [0.0, 0.0, 31.244]], "symbols": ["Sn", "Se", "Se", "Sn", "Se", "Se", "Sn", "Se", "Se", "Sn", "Se", "Se", "Sn", "Se", "Se", "Sn", "Se", "Se", "Sn", "Se", "Se", "Sn", "Se", "Se", "Sn", "Se", "Se", "Sn", "Se", "Se", "Sn", "Se", "Se", "Sn", "Se", "Se", "Te", "Te", "Te", "Te", "Te", "Te", "Te", "Te", "Te", "Te", "Te", "Te", "Te", "Ti", "Ti", "Ti", "Ti", "Ti", "Ti", "Ti", "Ti", "Ti", "Ti", "Ti", "Ti", "Ti", "Te", "Te", "Te", "Te", "Te", "Te", "Te", "Te", "Te", "Te", "Te", "Te", "Te", "Te", "Te", "Te", "Te", "Te", "Te", "Te", "Te", "Te", "Te", "Te", "Te", "Te", "Ti", "Ti", "Ti", "Ti", "Ti", "Ti", "Ti", "Ti", "Ti", "Ti", "Ti", "Ti", "Ti", "Te", "Te", "Te", "Te", "Te", "Te", "Te", "Te", "Te", "Te", "Te", "Te", "Te"], "positions_A": [[-20.237, -2.3, 22.608], [-20.244, -0.112, 24.209], [-18.313, -1.182, 21.041], [-16.417, -2.296, 22.601], [-16.404, -0.101, 24.203], [-14.506, -1.185, 21.02], [-18.326, 1.007, 22.662], [-18.328, 3.217, 24.231], [-16.428, 2.129, 21.064], [-20.243, 4.313, 22.656], [-20.25, 6.533, 24.201], [-18.352, 5.408, 21.059], [-14.507, 1.012, 22.617], [-14.497, 3.215, 24.197], [-12.61, 2.117, 21.012], [-16.423, 4.318, 22.645], [-16.421, 6.531, 24.193], [-14.528, 5.419, 21.025], [-18.335, 7.621, 22.614], [-18.33, 9.823, 24.184], [-16.43, 8.721, 21.013], [-10.699, 1.01, 22.601], [-10.699, 3.208, 24.18], [-8.792, 2.103, 21.014], [-12.604, 4.312, 22.599], [-12.613, 6.507, 24.183], [-10.682, 5.411, 21.022], [-14.516, 7.618, 22.593], [-14.515, 9.818, 24.177], [-12.598, 8.707, 21.024], [-10.699, 7.61, 22.629], [-10.712, 9.816, 24.208], [-8.779, 8.71, 21.076], [-12.606, 10.921, 22.609], [-12.6, 13.131, 24.186], [-10.701, 12.006, 21.036], [-0.001, 0.01, 17.446], [-0.875, 3.567, 17.446], [-3.514, 1.007, 17.454], [-6.148, -1.546, 17.418], [-8.801, -4.061, 17.404], [-1.768, 7.105, 17.458], [-4.419, 4.564, 17.45], [-7.039, 2.021, 17.448], [-9.668, -0.511, 17.443], [-2.641, 10.658, 17.45], [-5.298, 8.115, 17.414], [-7.944, 5.594, 17.432], [-10.568, 3.047, 17.469], [-1.466, 1.535, 15.69], [-2.36, 5.082, 15.695], [-4.987, 2.529, 15.691], [-7.617, -0.006, 15.681], [-10.274, -2.528, 15.674], [-3.23, 8.628, 15.687], [-5.887, 6.081, 15.674], [-8.52, 3.549, 15.696], [-11.155, 1.016, 15.707], [-4.091, -1.025, 15.684], [-6.745, -3.567, 15.654], [-9.404, 7.123, 15.671], [-0.585, 11.184, 15.703], [-2.044, -0.514, 13.942], [-2.938, 3.047, 13.94], [-5.567, 0.499, 13.934], [-8.218, -2.032, 13.921], [-10.869, -4.572, 13.928], [-3.819, 6.597, 13.935], [-6.466, 4.046, 13.937], [-9.104, 1.518, 13.946], [-0.302, 5.6, 13.942], [-4.682, 10.16, 13.926], [-7.344, 7.612, 13.918], [-9.987, 5.071, 13.941], [-1.169, 9.145, 13.95], [0.0, 0.0, 10.576], [-0.881, 3.559, 10.576], [-3.523, 1.017, 10.576], [-6.165, -1.525, 10.576], [-8.807, -4.068, 10.576], [-1.761, 7.118, 10.576], [-4.403, 4.576, 10.576], [-7.045, 2.034, 10.576], [-9.687, -0.508, 10.576], [-2.642, 10.677, 10.576], [-5.284, 8.135, 10.576], [-7.926, 5.593, 10.576], [-10.568, 3.051, 10.576], [-1.468, 1.525, 8.832], [-2.348, 5.084, 8.832], [-4.99, 2.542, 8.832], [-7.632, 0.0, 8.832], [-10.274, -2.542, 8.832], [-3.229, 8.644, 8.832], [-5.871, 6.101, 8.832], [-8.513, 3.559, 8.832], [-11.155, 1.017, 8.832], [-4.11, -1.017, 8.832], [-6.752, -3.559, 8.832], [-9.394, 7.118, 8.832], [-0.587, 11.186, 8.832], [-2.055, -0.508, 7.071], [-2.936, 3.051, 7.071], [-5.578, 0.508, 7.071], [-8.22, -2.034, 7.071], [-10.862, -4.576, 7.071], [-3.816, 6.61, 7.071], [-6.458, 4.068, 7.071], [-9.1, 1.525, 7.071], [-0.294, 5.593, 7.071], [-4.697, 10.169, 7.071], [-7.339, 7.627, 7.071], [-9.981, 5.084, 7.071], [-1.174, 9.152, 7.071]]}}], "notes_on_the_results": {"notes": ["in the slab's own method the sheet's conduction edge lies at +0.05 eV from the Fermi level, so with 0.1 eV of smearing electrons enter that band and hold the Fermi level there; the electron barrier uses HSE06's edge with its spin–orbit shift, which lies at +0.19 eV from that one"]}, "run_times": ["starting structure from the learned potential PET-MAD, 2 runs (9 to 114 atoms): 15 to 28 s each on 16 vCPUs (AMD EPYC).", "r²SCAN+rVV10 relaxation in our DFT code (9 atoms): 52 s on 16 vCPUs (Intel Xeon).", "r²SCAN+rVV10 single point in our DFT code (9 atoms): 29 s on 16 vCPUs (AMD EPYC).", "r²SCAN+rVV10 single points on the whole and its two parts in our DFT code (9 atoms): 30 s on 16 vCPUs (AMD EPYC).", "r²SCAN+rVV10 relaxation in our DFT code (114 atoms): 477 s on 60 vCPUs (AMD EPYC).", "r²SCAN+rVV10 single point in our DFT code (114 atoms): 390 s on 60 vCPUs (Intel Xeon).", "r²SCAN+rVV10 single points on the whole and its two parts in our DFT code (114 atoms): 221 s on 60 vCPUs (AMD EPYC)."]}